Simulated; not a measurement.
{"formula": "InAs", "crystal": "InAs", "space_group": "F-43m", "property": "how much a point defect lowers the lattice thermal conductivity", "of": {"defect": "H on As's site", "site": "4c (0.25, 0.25, 0.25)", "charge": 0, "unpaired_electrons": 0, "guest's_distance_from_that_site_in_r²SCAN_Å": 1.38, "masses_amu": {"H": 1.0, "As": 74.9}, "1e20_per_cm3_as_percent_of_the_atoms": 0.29}, "series": ["Defects on As's site in InAs, at a charge of 0, as scatterers of heat", "H on As's site in InAs, at each charge, as a scatterer of heat", "H on As's site in different crystals, at a charge of 0, as a scatterer of heat"], "method": {"programs": "VASP 6.6.1 for the forces, phono3py 4.13 for three-phonon scattering and the Boltzmann equation, FourPhonon 1.3 for four-phonon scattering, and our own scripts for the sum over the three lowest branches, isotope scattering (by Tamura's formula), relaxations, force constants and T-matrix", "steps": ["The defect's spin and starting structure were taken from a separate search of ours in VASP, among several structures. By that search's energies in r²SCAN+rVV10, set against HSE06's band edges, this is its stable charge for Fermi levels from 0.33 to 0.43 eV above the valence-band top, in a gap of 0.43 eV.", "It was relaxed in r²SCAN in supercells of 64 and 216 sites, and from r²SCAN's structure in HSE06 and in PBEsol in 64, each at that method's own lattice constants. Since one k-point can distort a defect in the small supercell, r²SCAN relaxed it there with 4 symmetric ones, and the force that one alone then leaves was taken out of the other two methods' relaxations. Its distances and stretching constants are given for the large supercell in r²SCAN, and for the small one in the other two.", "In each of those, force constants were calculated for the guest and its first neighbours, and for any far-moved or spin-bearing atoms and their neighbours, by moves of ±0.02 Å, with symmetry used for equivalent atoms. In r²SCAN's small supercell that was done for the nearest 19 atoms, out to about the second neighbours, and every method takes the outer ones' part from there. HSE06 and PBEsol take the change from the small supercell to the large one from r²SCAN. Further out, to about 12 Å, the change in the force constants comes from the defect's strain and the pure crystal's third-order constants.", "Each phonon's rate of scattering is the T-matrix's, which holds to all orders for one defect in an endless crystal (after Mingo and others, 2010). It's averaged over the defect's orientations, multiplied by the concentration, and added to the phonon's other rates. A rate that is given for a frequency is a weighted mean over the phonons within about 12% of it, each scaled to it as the fourth power (or within about 20% and as the square, for the pure crystal's). So near a sharp resonance it can be far from the rate at that very frequency. Mass and bonds interfere, so their separate parts don't add up to the whole. A resonance here is a frequency at which one scattering channel's phase shift rises through an odd multiple of π/2, where that channel scatters as strongly as it can. It may be sharp or very broad, and is counted only if the shift goes on by at least 0.1π before it falls back. The shifts are found with the crystal's spectrum smoothed over about 0.2% of its highest frequency, so a resonance that needs a sharper feature of that spectrum, such as a flat band's edge, isn't counted. In 200 tests on coarser grids of frequencies and wavevectors, 96% gave the same result within 3%. In the others the lowest resonance moved by up to 60%, or was found on only one grid.", "The pure crystal was relaxed in each method, at 0 K and with no thermal expansion. HSE06's was relaxed in r²SCAN with the hybrid's change in the forces and stress added, as found in a supercell of 64 atoms.", "Its harmonic force constants come from moving each atom by ±0.02 Å, in r²SCAN in a supercell of 216 atoms. HSE06's and PBEsol's are those, plus the method's own difference from r²SCAN in 64 atoms. Each supercell has one k-point, away from Γ, and a cutoff of 420 eV. The host's In has its d shell in the PAW core. The dipoles' long-range part has VASP's Born charges in PBEsol, and the electronic permittivity in HSE06 from our DFT code. It's multiplied by 1.01 in HSE06 and 0.86 in PBEsol, as fitted to their distant force constants.", "Its third- and fourth-order constants were fitted to the forces in small, randomly shaken supercells, in r²SCAN and in PBEsol. HSE06 has no fit of its own. It takes r²SCAN's, with the third order multiplied by 1.03, the ratio of the two methods' cubic forces in one shaken supercell.", "The conductivity is the lattice's alone, with three-phonon, four-phonon and natural isotope scattering, and is a mean over directions unless one is named. Relaxation times were summed over a mesh of 29,791 wavevectors, except in the three lowest branches, which our own script summed over 6,000 distinct ones that crowd towards Γ. There the three- and four-phonon rates are interpolated, with the three-phonon ones near Γ calculated on meshes two and four times as fine. For longer waves than were calculated, both are taken to fall as the square of the frequency. What the full solution of the Boltzmann equation adds to the relaxation times' result was taken from a mesh of 9,261 wavevectors, and the tunnelling between branches was added."], "known_error": "This method missed our pass mark against measurements at 300 K. For 11 impurities that give few free carriers, r²SCAN's added thermal resistivity is typically off by a factor of 1.6, either way, where the mark was 1.5. The worst three are off by 2.5 to 3, and the conductivity itself typically by 22%. Of 21 pairs of their samples that differ clearly, 15 are in the right order. A twelfth impurity gave no result. The change in the force constants is cut off beyond the nearest atoms, in every method alike. Against r²SCAN's own forces for a frozen sound wave, on ten dopants, that put the bonds' part of the scattering off by about 10% in the middle of the acoustic band, and by a typical factor of 1.5 (2.7 at worst) at the lowest frequencies tested, either way. Against published calculations of 12 defects, r²SCAN's added resistivity is within 40% for nine. For three shallow dopants it's about two to four times smaller than theirs, which we haven't explained."}, "results": {"r²SCAN": {"mean_conductivity_at_300_K_W_per_m_K": {"pure": 25.3, "1e17 per cm³": 25.2, "1e18 per cm³": 24.5, "1e19 per cm³": 20.0, "1e20 per cm³": 10.9, "1e21 per cm³": 4.73}, "defects_per_cm3_that_lower_it_by": {"a tenth": 3.6e+18, "half": 6.3e+19}, "with_1e20_defects_per_cm3": {"fall_at_300_K_percent": 57, "added_thermal_resistivity_at_300_K_m_K_per_kW": 52, "conductivity_at_300_K_with_part_of_the_scattering_W_per_m_K": {"the change of mass alone": 22.0, "the change of the bonds alone": 10.2}, "other_conductivities_W_per_m_K": {"at 200 K": {"pure": 42.9, "with_defects": 14.8}, "at 400 K": {"pure": 17.5, "with_defects": 8.68}, "at 600 K": {"pure": 10.3, "with_defects": 6.18}, "with boundaries that limit free paths to 20 nm, at 300 K": {"pure": 3.37, "with_defects": 2.27}, "with boundaries that limit free paths to 100 nm, at 300 K": {"pure": 7.73, "with_defects": 3.81}, "with boundaries that limit free paths to 1000 nm, at 300 K": {"pure": 16.4, "with_defects": 6.27}}, "below_which_half_of_the_heat_is_carried_by_relaxation_times_at_300_K": {"frequency_THz": {"pure": 1.1}, "free_path_nm": {"pure": 420}}, "mean_scattering_rates_of_phonons_at_300_K_per_ns": {"0.5 THz": {"by_their_mass_alone": 0.025, "in_the_pure_crystal": 2.8}, "1 THz": {"by_their_mass_alone": 0.5, "in_the_pure_crystal": 5.0}, "1.5 THz": {"by_their_mass_alone": 5.1, "in_the_pure_crystal": 29}, "2 THz": {"by_their_mass_alone": 12, "in_the_pure_crystal": 100}}}, "lowest_resonance": {"frequency_THz": 1.2}, "the_guest's_neighbours": [{"to": "2 In", "distance_Å": 2.03, "stretching_constant_eV_per_Å2": 1.0}, {"to": "2 In", "distance_Å": 3.36, "stretching_constant_eV_per_Å2": 0.1}], "As's_neighbours_in_the_pure_crystal": [{"to": "4 In", "distance_Å": 2.65, "stretching_constant_eV_per_Å2": 5.2}], "principal_stiffnesses_against_moving_that_atom_alone_eV_per_Å2": {"H": [1.1, 1.4, 3.3], "As in the pure crystal": [9.4, 9.4, 9.4]}}, "HSE06": {"mean_conductivity_at_300_K_W_per_m_K": {"pure": 28.4, "1e17 per cm³": 28.3, "1e18 per cm³": 27.4, "1e19 per cm³": 22.0, "1e20 per cm³": 11.7, "1e21 per cm³": 5.05}, "defects_per_cm3_that_lower_it_by": {"a tenth": 3.2e+18, "half": 5.6e+19}, "with_1e20_defects_per_cm3": {"fall_at_300_K_percent": 59, "added_thermal_resistivity_at_300_K_m_K_per_kW": 51, "conductivity_at_300_K_with_part_of_the_scattering_W_per_m_K": {"the change of mass alone": 24.8, "the change of the bonds alone": 10.9}, "other_conductivities_W_per_m_K": {"at 200 K": {"pure": 47.7, "with_defects": 15.9}, "at 400 K": {"pure": 19.9, "with_defects": 9.39}, "at 600 K": {"pure": 11.9, "with_defects": 6.75}, "with boundaries that limit free paths to 20 nm, at 300 K": {"pure": 3.5, "with_defects": 2.33}, "with boundaries that limit free paths to 100 nm, at 300 K": {"pure": 8.21, "with_defects": 3.93}, "with boundaries that limit free paths to 1000 nm, at 300 K": {"pure": 18.0, "with_defects": 6.55}}, "below_which_half_of_the_heat_is_carried_by_relaxation_times_at_300_K": {"frequency_THz": {"pure": 1.1}, "free_path_nm": {"pure": 470}}, "mean_scattering_rates_of_phonons_at_300_K_per_ns": {"0.5 THz": {"by_their_mass_alone": 0.022, "in_the_pure_crystal": 2.5}, "1 THz": {"by_their_mass_alone": 0.41, "in_the_pure_crystal": 4.1}, "1.5 THz": {"by_their_mass_alone": 3.8, "in_the_pure_crystal": 23}, "2 THz": {"by_their_mass_alone": 14, "in_the_pure_crystal": 88}}}, "lowest_resonance": {"frequency_THz": 1.2}, "the_guest's_neighbours": [{"to": "2 In", "distance_Å": 2.04, "stretching_constant_eV_per_Å2": 0.5}, {"to": "2 In", "distance_Å": 3.37, "stretching_constant_eV_per_Å2": 0.0}], "As's_neighbours_in_the_pure_crystal": [{"to": "4 In", "distance_Å": 2.65, "stretching_constant_eV_per_Å2": 5.3}], "principal_stiffnesses_against_moving_that_atom_alone_eV_per_Å2": {"H": [1.2, 1.5, 2.9], "As in the pure crystal": [9.8, 9.8, 9.8]}}, "PBEsol": {"mean_conductivity_at_300_K_W_per_m_K": {"pure": 21.6, "1e17 per cm³": 21.5, "1e18 per cm³": 20.9, "1e19 per cm³": 17.1, "1e20 per cm³": 9.35, "1e21 per cm³": 4.05}, "defects_per_cm3_that_lower_it_by": {"a tenth": 3.6e+18, "half": 6.5e+19}, "with_1e20_defects_per_cm3": {"fall_at_300_K_percent": 57, "added_thermal_resistivity_at_300_K_m_K_per_kW": 61, "conductivity_at_300_K_with_part_of_the_scattering_W_per_m_K": {"the change of mass alone": 18.8, "the change of the bonds alone": 8.83}, "other_conductivities_W_per_m_K": {"at 200 K": {"pure": 37.1, "with_defects": 12.8}, "at 400 K": {"pure": 14.6, "with_defects": 7.37}, "at 600 K": {"pure": 8.51, "with_defects": 5.19}, "with boundaries that limit free paths to 20 nm, at 300 K": {"pure": 3.21, "with_defects": 2.13}, "with boundaries that limit free paths to 100 nm, at 300 K": {"pure": 7.06, "with_defects": 3.44}, "with boundaries that limit free paths to 1000 nm, at 300 K": {"pure": 14.2, "with_defects": 5.45}}, "below_which_half_of_the_heat_is_carried_by_relaxation_times_at_300_K": {"frequency_THz": {"pure": 1.0}, "free_path_nm": {"pure": 360}}, "mean_scattering_rates_of_phonons_at_300_K_per_ns": {"0.5 THz": {"by_their_mass_alone": 0.03, "in_the_pure_crystal": 3.2}, "1 THz": {"by_their_mass_alone": 0.66, "in_the_pure_crystal": 7.5}, "1.5 THz": {"by_their_mass_alone": 8.9, "in_the_pure_crystal": 40}, "2 THz": {"by_their_mass_alone": 13, "in_the_pure_crystal": 110}}}, "lowest_resonance": {"frequency_THz": 1.0}, "the_guest's_neighbours": [{"to": "2 In", "distance_Å": 2.04, "stretching_constant_eV_per_Å2": 1.1}, {"to": "2 In", "distance_Å": 3.3, "stretching_constant_eV_per_Å2": 0.0}], "As's_neighbours_in_the_pure_crystal": [{"to": "4 In", "distance_Å": 2.65, "stretching_constant_eV_per_Å2": 5.2}], "principal_stiffnesses_against_moving_that_atom_alone_eV_per_Å2": {"H": [0.9, 1.2, 3.5], "As in the pure crystal": [9.1, 9.1, 9.1]}}}, "structure": {"host": {"cell_in_Å": {"r²SCAN": {"a": 6.131}, "HSE06": {"a": 6.109}, "PBEsol": {"a": 6.123}}, "sites_in_r²SCAN": [["In", "4a", 0.0, 0.0, 0.0], ["As", "4c", 0.25, 0.25, 0.25]], "starting_structure": "a measured one from the Crystallography Open Database"}, "the_guest's_place_in_r²SCAN_as_fractions_of_the_cell": [0.25, 0.25, 0.024], "nearby_atoms_in_r²SCAN_in_Å_from_the_guest_with_x_along_a_and_y_in_the_plane_of_a_and_b": [["H", 0.0, 0.0, 0.0], ["In", -1.41, -1.41, -0.38], ["In", 1.41, 1.41, -0.38], ["In", 1.1, -1.1, 2.97], ["In", -1.1, 1.1, 2.97], ["As", -3.1, 0.05, -1.75], ["As", -0.05, 3.1, -1.75], ["As", 0.05, -3.1, -1.75], ["As", 3.1, -0.05, -1.75], ["In", -1.56, 1.56, -3.3], ["In", 1.56, -1.56, -3.3], ["As", 2.82, -2.82, 1.5], ["As", -2.82, 2.82, 1.5], ["As", 2.91, 2.91, 1.33], ["As", -2.91, -2.91, 1.33]]}, "notes": {"on all the methods": ["These values are for this defect alone, spread at random, with no clusters or precipitates. The higher concentrations may be far more than the crystal can dissolve.", "In r²SCAN the guest has moved 1.4 Å off the site of the As that it replaces, so it isn't a plain substitution, and is more like an interstitial beside a vacancy.", "Spin–orbit coupling is left out.", "In r²SCAN, the added resistivity at 1e20 per cm³ changes by 2.2% without the finest mesh of wavevectors, by relaxation times, and by 1.1% if the second neighbours' own force constants come from the strain alone.", "In the small supercell, one k-point leaves a force of up to 0.20 eV/Å in r²SCAN on the structure that was relaxed with several. So the defect feels its periodic images strongly there, and the other methods' differences from r²SCAN are less sure.", "The pure crystal's band gap closes, or nearly so, at Γ in r²SCAN and PBEsol. The supercells' k-points avoid Γ, and have a gap.", "The pure crystal's own force constants and scattering rates were calculated once beforehand, in 125 core-hours, which the runs below leave out."], "on r²SCAN": ["Left free, it lost some of the symmetry of r²SCAN's structure in the small supercell, but gained only 3 meV by that. The single k-point lacks that symmetry too and is the likely cause, so it was relaxed again with the symmetry held, and that is the structure used."], "on HSE06": ["Left free, it lost some of the symmetry of r²SCAN's structure in the small supercell, but gained under 1 meV by that. The single k-point lacks that symmetry too and is the likely cause, so it was relaxed again with the symmetry held, and that is the structure used."], "on PBEsol": ["One distortion of the atoms around the defect is nearly unstable, with 4.5% of its stiffness in the pure crystal. Small errors in the force constants then matter much, so these values are rough.", "Left free, it lost some of the symmetry of r²SCAN's structure in the small supercell, but gained only 2 meV by that. The single k-point lacks that symmetry too and is the likely cause, so it was relaxed again with the symmetry held, and that is the structure used."]}, "run_times": ["r²SCAN relaxation in VASP, 6 runs (64 to 216 atoms): 331 to 1,734 s each on 32 vCPUs (AMD EPYC, Intel Xeon).", "r²SCAN relaxation in VASP (64 atoms): 97 s on 16 vCPUs (Intel Xeon).", "r²SCAN force constants in VASP (64 atoms): 2,295 s on 16 vCPUs (AMD EPYC).", "the change in the force constants, and the supercell's stability, 4 runs: 2 s each on 4 vCPUs (AMD EPYC).", "r²SCAN force constants in VASP, 7 runs (216 atoms): 1,329 to 2,526 s each on 32 vCPUs (AMD EPYC, Intel Xeon).", "the change in the force constants, matched between the supercells, 3 runs: 1 s each on 4 vCPUs (Intel Xeon).", "the T-matrix, and the Boltzmann equation in phono3py, 3 runs: 297 to 542 s each on 16 vCPUs (AMD EPYC, Intel Xeon).", "the scattering's phase shifts, for any resonances, 3 runs: 90 to 96 s each on 16 vCPUs (AMD EPYC, Intel Xeon).", "HSE06 relaxation in VASP, 2 runs (64 atoms): 456 to 563 s each on 16 vCPUs (Intel Xeon).", "HSE06 force constants in VASP, 2 runs (64 atoms): 1,699 to 1,728 s each on 16 vCPUs (AMD EPYC, Intel Xeon).", "PBEsol relaxation in VASP, 2 runs (64 atoms): 108 to 117 s each on 16 vCPUs (AMD EPYC, Intel Xeon).", "PBEsol force constants in VASP (64 atoms): 505 s on 16 vCPUs (AMD EPYC)."]}